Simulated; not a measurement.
{"formula": "LiTi2O4", "space_group": "Fd-3m", "property": "the optical frequencies, with the atoms that move in each", "method": {"name": "lattice dynamics at Γ, starting from the crystal as relaxed in vdW-DF2", "program": "VASP 6.6.1", "run_in": "vdW-DF2", "as_run": ["VASP calculated the vibrations at Γ from displacements in vdW-DF2, for the relaxed crystal."], "in_general": "The harmonic frequencies at the zone centre of the primitive cell are calculated in the ground state's own method and magnetic order, for a metal or an insulator. They leave out the longitudinal shift, anharmonicity and the rest of the zone, so they can't show that a crystal is stable. Against 15 or more crystals' measurements, r²SCAN's and HSE06's highest frequency was typically 2 or 3% off, more if soft. Our DFT code gives the force constants, or VASP the forces on displaced atoms, from which our own scripts take them. The scripts impose the crystal's symmetry and the acoustic sum rule, and find the modes."}, "notes": ["VASP calculated the vibrations at Γ from displacements in vdW-DF2, for the relaxed crystal."], "structure": {"origin_choice": 2, "cell": {"a": 8.556}, "sites": [["Li", "8a", 0.125, 0.125, 0.125], ["Ti", "16d", 0.5, 0.5, 0.5], ["O", "32e", 0.2624, 0.2624, 0.2624]], "relaxed_in": "vdW-DF2", "starting_structure": "a measured one from the Crystallography Open Database"}, "values": {"lowest_optical_vibration_at_Γ_in_cm⁻¹": 108, "highest_vibration_at_Γ_without_the_longitudinal_shift_in_cm⁻¹": 603}, "notes_on_the_results": {"notes": ["Optical vibrations at Γ in cm⁻¹, each with the element that has the largest share of its kinetic energy: 108 (×3, 94% Ti), 186 (×2, 100% Ti), 266 (×3, 67% Ti), 325 (×2, 100% O), 333 (×3, 94% O), 344 (×3, 87% Li), 352 (×3, 60% Li), 371 (×3, 100% O), 392 (×3, 66% O), 434 (×3, 88% O), 457 (×2, 100% O), 486 (82% Ti), 511 (×3, 99% O), 531 (×3, 58% O), 568 (82% O), 603 (100% O).", "Each element's frequency in cm⁻¹, if one of its atoms moved in every primitive cell, all in step, with the other atoms held, as a root mean square over sites and directions: Li 347, Ti 291 and O 421. The root mean square of all the frequencies at Γ, with the three acoustic ones as zero, is 378 cm⁻¹."]}, "run_times": {"this_calculation": ["VASP, vdW-DF2 forces in one displaced cell for Γ phonons, 4 runs (14 atoms, 8×8×8 k-mesh): 4.9 to 12 min each on 16 vCPUs, summing to 31 min."]}}